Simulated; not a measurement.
{"formula": "Ba6PtP", "space_group": "C2/m", "property": "Bader charges", "method": {"name": "r²SCAN+rVV10, with Bader's analysis of the density", "program": "our DFT code", "known_error": "In our tests on over 100 crystals, our DFT code's and VASP's mean charges of an element differed by 0.01 e in the median, and by about 0.3 e at most, in perchlorates, where our DFT code's match a calculation with all the electrons."}, "notes": ["Sites are numbered by element in the order of the structure's list, and are given only where an element's atoms differ by 0.05 e or more.", "A Bader charge is not an oxidation state: in a salt it's usually smaller, and in an alloy it also counts how the atoms share the space.", "Our own script averages the atoms' charges, and gives any maximum of the density on a bond between two like atoms of a non-metal or metalloid to those atoms.", "Electrons between the atoms, as in an electride, count as an atom's unless the density has a maximum there.", "The values leave out spin–orbit coupling."], "caution": "The crystal's structure or ground state is in some doubt; see the notes after the results.", "values": {"mean_charges_e": {"Ba": 0.64, "Pt": -1.92, "P": -1.95}, "charges_of_unlike_sites_e": {"Ba1": 0.33, "Ba2": 0.8}, "mean_basin_volumes_Å3": {"Ba": 53.8, "Pt": 47.7, "P": 43.8}}, "structure": {"cell": {"a": 7.922, "b": 13.934, "c": 7.897, "beta": 108.26}, "sites": [["Ba", "4i", 0.253, 0, 0.749], ["Ba", "8j", 0.2453, 0.1514, 0.2495], ["Pt", "2a", 0, 0, 0], ["P", "2d", 0, 0.5, 0.5]], "relaxed_in": "r²SCAN+rVV10", "starting_structure": "a calculated one from the Alexandria database"}, "ground_state": {"method": "r²SCAN+rVV10", "program": "our DFT code", "energy_above_hull_meV_per_atom": 79, "magnetic_order": "none", "kind_of_order_is_decided_in_this_method": false}, "notes_on_the_results": {"notes": ["The remaining notes are on the crystal's structure and ground state.", "A rougher run with a net moment of 1 μB held in the primitive cell lay 6.8 meV per atom lower, so a state with moments probably lies lower."]}, "run_times": {"this_property": ["Our DFT code, r²SCAN+rVV10 single point with Bader charges (8 atoms, 240 k-points): 18 s on 16 vCPUs (AMD EPYC)."]}}